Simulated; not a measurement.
{"formula": "LaY3Ru", "space_group": "Cm", "property": "electric field gradients and quadrupole couplings", "method": {"name": "r²SCAN", "program": "dft", "known_error": "These runs use the DFT code's usual PAW data, as the ground state did."}, "notes": ["The gradients are for atoms at rest. Vzz is the tensor's principal value of largest size. A coupling is the size of eQVzz/h, for the isotope's tabulated quadrupole moment Q (Stone, IAEA, INDC(NDS)-0833, 2021). A site's number counts its element's sites in the structure's order.", "The gradients are those of the magnetic state, whose order, uneven filling of the orbitals or slight distortion can give a site a gradient or an asymmetry that the structure's symmetry forbids. Where it makes a site's atoms differ, the largest is given. An NQR line leaves out the hyperfine field of that order, which would split it."], "caution": "Some of these results are doubtful; see the notes after them.", "values": {"sites": {"La1": {"Vzz_1e21_V_per_m2": 4.83, "asymmetry": 0.35, "Vzz_axis": "at 45° to its shortest bond (to Ru)", "isotope": "139La", "quadrupole_coupling_size_MHz": 24.0, "highest_NQR_line_MHz": 5.09}, "La2": {"Vzz_1e21_V_per_m2": 6.39, "asymmetry": 0.42, "Vzz_axis": "at 89° to its shortest bond (to Ru)", "isotope": "139La", "quadrupole_coupling_size_MHz": 31.8, "highest_NQR_line_MHz": 6.69}, "Y1": {"Vzz_1e21_V_per_m2": 5.27, "asymmetry": 0.09}, "Y2": {"Vzz_1e21_V_per_m2": 3.98, "asymmetry": 0.99}, "Y3": {"Vzz_1e21_V_per_m2": 3.72, "asymmetry": 0.91}, "Y4": {"Vzz_1e21_V_per_m2": 6.37, "asymmetry": 0.79}, "Y5": {"Vzz_1e21_V_per_m2": -4.97, "asymmetry": 0.99}, "Y6": {"Vzz_1e21_V_per_m2": 2.28, "asymmetry": 0.59}, "Ru1": {"Vzz_1e21_V_per_m2": -8.33, "asymmetry": 0.47, "isotope": "101Ru", "quadrupole_coupling_size_MHz": 92.6, "highest_NQR_line_MHz": 26.7}, "Ru2": {"Vzz_1e21_V_per_m2": -4.63, "asymmetry": 0.43, "isotope": "101Ru", "quadrupole_coupling_size_MHz": 51.5, "highest_NQR_line_MHz": 14.9}}}, "structure": {"cell": {"a": 12.226, "b": 3.93, "c": 13.228, "beta": 112.29}, "sites": [["La", "2a", 0, 0, 0], ["La", "2a", 0.0979, 0, 0.2818], ["Y", "2a", 0.1038, 0, 0.6116], ["Y", "2a", 0.2323, 0, 0.8831], ["Y", "2a", 0.4197, 0, 0.3756], ["Y", "2a", 0.4429, 0, 0.7464], ["Y", "2a", 0.7767, 0, 0.1364], ["Y", "2a", 0.7803, 0, 0.516], ["Ru", "2a", 0.4246, 0, 0.1069], ["Ru", "2a", 0.7764, 0, 0.7353]], "relaxed_in": "r²SCAN", "starting_structure": "a calculated one from the Open Quantum Materials Database"}, "ground_state": {"method": "r²SCAN", "program": "dft", "energy_above_hull_meV_per_atom": 65, "magnetic_order": "ferromagnetic", "kind_of_order_is_decided_in_this_method": false}, "notes_on_the_results": {"notes": ["At Y1, Y2, Y3, Y4, Y5, Y6, Ru1 and Ru2, a coarser mesh of k-points may change the gradient by up to a quarter, or by 0.04 × 10²¹ V/m² where it is small.", "Where the asymmetry is near 1, Vzz's sign and axis say little.", "The remaining notes are on the crystal's structure and ground state.", "The magnetic order is undecided, since the lowest states are too close to rank with confidence. DFT often gives a metal weak moments that the real one lacks, so this one's may not be real."]}, "run_times": {"this_property": ["r²SCAN single point with electric field gradients (10 atoms, 1,470 k-points, spin-polarised): 32 min on 16 vCPUs (Intel Xeon).", "r²SCAN single point with electric field gradients on a coarser k-mesh as a check (10 atoms, 735 k-points, spin-polarised): 14 min on 16 vCPUs (Intel Xeon).", "Together these used 12 vCPU-hours."]}}